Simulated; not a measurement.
{"formula": "LaRhTl", "space_group": "P-62m", "property": "relaxed structure and formation energy", "method": {"name": "r²SCAN", "program": "our DFT code", "known_error": "On alloys and other crystals with few anions or none in our tests, it missed measured formation enthalpies by 0.05 eV per atom and volumes by 1.5% on average. Its competing phases and elements may have used any of our builds. Put on one zero, their energies agreed within 0.13 meV per atom in nine of ten, but about one magnetic run in fifty ended in another state."}, "notes": ["A learned potential took the relaxation's first steps, and DFT finished it. No distortion of lower symmetry was looked for, except any that an order of spins or orbitals brings, so the crystal may be unstable against one.", "The values with spin–orbit coupling rest on a further run, with no atom moved. All the others leave it out. In our tests on six compounds, our DFT code and VASP differed by 0.01 eV per atom on average in the coupling's effect on the formation energy.", "The hull is built from a list of measured and predicted phases of these elements, in the same method. Most of those were relaxed by a learned potential and then loosely by DFT, which in a few left the potential's cell as it was.", "In our tests the cohesive energies of 22 transition metals missed by 0.4 eV per atom on average, and a compound carries its elements' errors in proportion.", "Without spin–orbit coupling, which lowers free atoms of Tl, Pb, Bi and Po, the cohesive energy is too high.", "The states at the Fermi level are averaged over about 0.1 eV.", "A label such as Rh1 counts that element's sites, in the structure's order.", "The formation energy is relative to double hcp La, fcc Rh and hcp Tl.", "Our list of phases has no other structure of this formula, so none was compared."], "values": {"formation_energy_eV_per_atom": -0.647, "energy_above_hull_meV_per_atom": 0, "cohesive_energy_eV_per_atom": 4.47, "band_gap_eV": 0.0, "states_at_fermi_level_per_eV_per_atom": 0.76, "unenhanced_sommerfeld_coefficient_mJ_per_K2_per_mol_of_atoms": 1.79, "density_g_per_cm3": 10.42, "volume_Å3_per_atom": 23.71, "magnetic_order": "none", "formation_energy_with_spin_orbit_eV_per_atom": -0.676, "band_gap_with_spin_orbit_eV": 0.0, "states_at_fermi_level_with_spin_orbit_per_eV_per_atom": 0.75, "dimensions_of_bonding": 3, "is_polar": false, "nearest_neighbours_Å": {"Rh–Tl": 2.83, "La–Rh": 3.11}, "neighbours": {"La": "5 Rh (4 at 3.11 and 1 at 3.18 Å) and 6 Tl (2 at 3.33 and 4 at 3.45 Å)", "Rh1": "6 Tl at 2.83 Å and 3 La at 3.18 Å", "Rh2": "3 Tl at 2.95 Å and 6 La at 3.11 Å", "Tl": "4 Rh (2 at 2.83 and 2 at 2.95 Å), 6 La (2 at 3.33 and 4 at 3.45 Å) and 2 Tl at 3.40 Å"}, "lowest_mixture_of_other_formulas": [{"formula": "La2Rh2Tl", "space_group": "Cmmm", "share_of_atoms": 0.417, "formation_energy_eV_per_atom": -0.72, "structure_is_from": "Alexandria"}, {"formula": "LaTl3", "space_group": "Pm-3m", "share_of_atoms": 0.333, "formation_energy_eV_per_atom": -0.429, "structure_is_from": "the Materials Project"}, {"formula": "LaRh2", "space_group": "Fd-3m", "share_of_atoms": 0.25, "formation_energy_eV_per_atom": -0.731, "structure_is_from": "the Materials Project"}], "energy_above_that_mixture_meV_per_atom": -22}, "structure": {"cell": {"a": 7.769, "c": 4.082}, "sites": [["La", "3f", 0.4088, 0, 0], ["Rh", "1a", 0, 0, 0], ["Rh", "2d", "1/3", "2/3", 0.5], ["Tl", "3g", 0.7471, 0, 0.5]], "relaxed_in": "r²SCAN", "before_relaxation": {"source": "a calculated one from the Alexandria database", "space_group": "P-62m", "cell": {"a": 7.819, "c": 4.091}, "sites": [["La", "3f", 0.4082, 0, 0], ["Rh", "1a", 0, 0, 0], ["Rh", "2d", "1/3", "2/3", 0.5], ["Tl", "3g", 0.7458, 0, 0.5]]}}, "notes_on_the_results": {"notes": ["The relaxed crystal is itself among the listed phases, one built by analogy with a form of LaRhIn.", "No lower state came from starting with parallel or opposed spins."]}, "run_times": {"relaxation_and_ground_state": ["The learned potential PET-MAD, first guess at the structure, which DFT may not use (9 atoms): 15 s on 4 vCPUs (AMD EPYC).", "Our DFT code, r²SCAN single point, 10 runs (9 atoms): from 6 s (225 k-points, light settings) to 15 s (225 k-points, spin-polarised, light settings) on 4 vCPUs (AMD EPYC), summing to 1.9 min.", "Our DFT code, r²SCAN single point, 3 runs (18 atoms, spin-polarised, light settings): from 10 s (5×5×5 k-mesh) to 32 s (162 k-points) on 16 vCPUs, summing to 59 s.", "Our DFT code, r²SCAN relaxation (9 atoms, 225 k-points, 5 steps): 13 s on 4 vCPUs (AMD EPYC).", "Our DFT code, r²SCAN relaxation (9 atoms, 588 k-points, 5 steps): 26 s on 16 vCPUs (Intel Xeon).", "Our DFT code, r²SCAN single point with band energies (9 atoms, 250 k-points, bands at 120 k-points): 9 s on 16 vCPUs (AMD EPYC).", "Our DFT code, r²SCAN single point with density of states (9 atoms, 112 k-points, 896-point k-mesh for the density of states): 17 s on 4 vCPUs (AMD EPYC).", "Our DFT code, r²SCAN+SOC single point with density of states (9 atoms, 112 k-points, 896-point k-mesh for the density of states): 15 s on 16 vCPUs (AMD EPYC).", "Together these used 40 vCPU-minutes."]}}